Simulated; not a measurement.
{"defect": "a vacancy of Ge", "passivant": "4 H", "place": "3.5 Å into the Si₀.₅Ge₀.₅ from interface 1, the (001) interface of Si₀.₅Ge₀.₅ under Si", "stack": "Si₀.₅Ge₀.₅ on Si(001)", "series": ["H at one Ge vacancy (at Ge99, a vacancy of Ge) in a stack of Si₀.₅Ge₀.₅ on Si(001), by the number of passivating atoms"], "model": "The clean cell has 240 atoms and is 12.2 × 12.2 Å in the plane. It repeats 17 Å of Si₀.₅Ge₀.₅ and 16 Å of Si, with no vacuum. The cell is a coherent (001) superlattice of 17 Å of Si₀.₅Ge₀.₅ and 16 Å of Si, with Si's r²SCAN lattice constant in the plane (a = 5.444 Å). The Si₀.₅Ge₀.₅ is compressed by 1.9%. The alloy is quasi-random, with nearly its mean composition in each plane, and its band edges are those of a small cell that was chosen to match larger random ones'. It was built from the ideal lattices, and r²SCAN relaxed its atoms and, with the alloy ordered, its period.", "method": "Plane-wave PAW DFT in our DFT code, with waves that fade out about a cutoff of 510 eV and end at 561, the one k-point (¼, ¼, ¼) and 0.01 eV of Gaussian smearing. The meta-GGA r²SCAN and the screened hybrid HSE06 each relaxed all the atoms, at a fixed lattice. The learned potential PET-MAD, which knows no charge, relaxed 66 starts of the bare defect and 56 with the passivant, and proposed their forms. Rough neutral single points, and then the relaxed states' orbitals, suggested which charges could be stable with the Fermi level between about -0.2 and 1.1 eV on HSE06's scale below. No charge past ±4 was tried, nor past ±2 in a cell that differs from the clean one only by an O atom or an added H. r²SCAN relaxed the likeliest forms, and any that were built by rule, with the charge +2, +1, 0, −1, −2, −3 or −4 when bare and +2, +1 or 0 with the passivant. In each charge that the bare defect or the passivated one held, it also relaxed any new form among the lowest two that another learned potential found from those forms and 32 or more distortions. For the bare and the passivated defect that search had two rounds, whose starts and forms are counted together, repeats included. The second had more and other distortions, and handed up to twice as many forms to r²SCAN. HSE06 relaxed the lowest of them, and further starts. Each charge's lowest state was then solved again with a free spin and a search for lower electronic states. A charge counts only if it stays at the defect, and its periodic images are removed by this study's own solution of Komsa and Pasquarello's model for layered dielectrics. The single points are only of the charges that HSE06 holds. So small a cell can't show a shallow level. A layer's band edges are calculated apart, in the same functional on a k-mesh, and lined up by the potential at its inner atoms. They are the bulk material's, and lack a thin layer's confinement, though a monolayer's are those of the lone sheet. A crystal's have r²SCAN's shift from spin–orbit coupling, which nothing else has, and a glass's lie in the tails of its bands. No energy has vibrations or temperature.", "known_errors": "Against 10 measured activation energies of H₂'s reaction with dangling bonds and of the H's loss, with zero-point terms, HSE06 was 0.35 eV off on average (16% of their size). That missed our marks, but beat predicting no change between like cases. The others' mean misses were: HISS 0.36 eV (17%), r²SCAN 0.39 eV (18%). At the Si and Ge of a channel, its barriers counted from H₂ in the gas were on average 0.33 eV too low (21%), and its energies to free an H atom 0.48 eV too high (18%). Some of the measured barriers count from H₂ dissolved in the oxide, which could move that first error by 0.1 eV (6%) either way. Those are all in Si, SiGe, SiC or SiO₂, and no other material's, passivant's or step's energy was checked. r²SCAN's anharmonic X–H stretches were on average 2.6% from 12 measured ones, some of them on free surfaces. That failed our check, as it did no better between like cases than predicting no change. Against 10 measured levels of dangling bonds at Si and SiC under SiO₂, HSE06 was 0.58 eV off on average (28% of the gap). That failed our check, as it did no better between like cases than predicting no change. On Si its +1/0 levels were on average 0.31 eV too low (28%), and its 0/−1 levels 0.13 eV too high (12%). On SiC those of a C adatom over a second-layer C, which may not be the measured centre, were 2.01 eV too high (62%). Against 46 measured levels of main-group defects in bulk crystals, placed in the middle of such stacks' channels, HSE06 gave a value for 43, and was 0.13 eV off on average (7% of the gap). That missed our marks, but beat predicting no change between like cases. Against 24 measured levels of transition metals placed likewise, HSE06 was 0.18 eV off on average (13% of the gap). That passed our check. Against 7 measured valence offsets of heterojunctions, HSE06 was 0.12 eV off on average (23% of their size). That missed our marks, but beat predicting no change between like cases. HSE06's isotropic hyperfine couplings were a median of 22% from 9 measured ones. That missed our marks, but beat predicting no change between like cases. This stack's HSE06 barrier for holes from Si₀.₅Ge₀.₅ into Si, as a mean over its interfaces, is 0.15 eV (42%) over one laboratory's measurement. A 4×4 k-mesh moved r²SCAN's formation energies of seven defects by up to 0.03 eV (about 1%) in a stack on Si that is 12 Å wide, and a Si vacancy's by 0.18 eV (about 5%) in one of 11 Å. The search for forms had one round unless the method says two, and it can miss a lower one, above all in a glass. After one round, a harder search put some charge over 0.1 eV lower in r²SCAN in 18 of 70 random defects, by 0.55 eV on average (19% of those formation energies) and up to 1.3. After two, a third round did so in 8 of 50 others, by 0.47 eV on average (23% of those formation energies) and up to 1.0. A state with fewer than two unpaired electrons had our DFT code's light search for lower electronic states, and its standard one lowered none of 180 such states. In 139 defects, VASP's r²SCAN levels on the same structures differed by 0.02 eV on average (0.8% of the first layer's HSE06 gap). In 73 cases drawn at random, a wider search from another seed found a passivated form over 0.1 eV lower in r²SCAN for 21, by up to 3.44 eV (74% of its binding energy). In 69 cases, VASP's r²SCAN binding energy on the same structures differed by 0.03 eV on average (0.5%).", "notes": ["The lone interstitial: In HSE06's charge +1 it brings the new bonds Si54–H241 and Ge64–H241. In HSE06's charge −1 it brings the new bond Si55–H241.", "In HSE06 the conduction band of Si reaches into the gap of Si₀.₅Ge₀.₅, to 0.61 eV, so a level or a Fermi level over that lies in that band.", "Bare: In r²SCAN charge 0 lies 0.13 eV lower, by its relaxation alone, once the defect has moved to a site nearby, which isn't counted here.", "With the passivant: Other charges were tried only in r²SCAN, which gave none that HSE06 took up. This cell can't show a shallow level."], "conventions": "Edges, levels and orbitals count from each functional's own valence edge of Si₀.₅Ge₀.₅, where that layer comes nearest to the bare defect, though a lone interstitial inside that layer counts from the edge at its own place. A built-in field makes that edge vary with depth, which moves any energy that changes the charge. A binding energy is what it takes to remove the passivant, and a reaction energy is negative where passivation gives energy off. An energy at an edge or at mid-gap has the Fermi level there in Si₀.₅Ge₀.₅, and each defect in its lowest held charge. Atoms keep their numbers in the clean stack, added ones follow those, and z runs across the layers. Each near atom is at its periodic image nearest the defect, so a bond may cross the cell's edge. An IAO charge is an atom's charge in our DFT code's intrinsic atomic orbitals.", "band_edges_eV": {"HSE06": {"Si₀.₅Ge₀.₅": {"valence": 0.0, "conduction": 0.73}, "Si": {"valence": -0.51, "conduction": 0.61}}, "HISS": {"Si₀.₅Ge₀.₅": {"valence": 0.0, "conduction": 0.98}, "Si": {"valence": -0.55, "conduction": 0.86}}, "TASK": {"Si₀.₅Ge₀.₅": {"valence": 0.0, "conduction": 0.72}, "Si": {"valence": -0.49, "conduction": 0.51}}, "r²SCAN": {"Si₀.₅Ge₀.₅": {"valence": 0.0, "conduction": 0.42}, "Si": {"valence": -0.48, "conduction": 0.28}}, "G₀W₀ from HSE06, in the bulk crystal, on HSE06's scale, with no like correction to the defect's levels": {"known_error": "G₀W₀'s edges aren't shown to be better than the hybrids'. It has no vertex terms or vibrations, its gap of Si is 1.41 eV, or 26% over the 1.12 measured at room temperature, and a start from r²SCAN made seven crystals' gaps 6 to 15% narrower.", "Si₀.₅Ge₀.₅": {"valence": -0.55, "conduction": 0.42}, "Si": {"valence": -1.06, "conduction": 0.34}}}, "binding_energy_eV": {"against 4 free H atoms": {"with both in charge 0": {"HSE06": 10.92, "HISS": 11.73, "r²SCAN": 11.07}, "at the valence edge": {"HSE06": 10.92, "HISS": 11.73, "r²SCAN": 11.07}, "at mid-gap": {"HSE06": 10.87, "HISS": 11.72, "r²SCAN": 10.95}, "at the conduction edge": {"HSE06": 10.18, "HISS": 10.92, "r²SCAN": 10.54}}, "against 4 separate atoms of interstitial H, as found at one place 8.1 Å into the Si₀.₅Ge₀.₅": {"at the valence edge, where HSE06 gives that the charge +1": {"HSE06": 7.18, "r²SCAN": 7.75}, "at mid-gap, where HSE06 gives that the charge −1": {"HSE06": 7.71, "r²SCAN": 7.25}, "at the conduction edge, where HSE06 gives that the charge −1": {"HSE06": 5.55, "r²SCAN": 6.0}}}, "reaction_energy_at_mid-gap_eV": {"exchanging atoms with H₂ molecules": {"HSE06": -1.81, "HISS": -2.68, "r²SCAN": -1.62}}, "effect on the gap of Si₀.₅Ge₀.₅": {"bare, it has a deep level in the gap; with the passivant, it is neutral across the gap": ["HSE06", "HISS", "r²SCAN"]}, "lowest_held_charges_as_the_Fermi_level_rises_through_that_gap": {"bare": {"HSE06": ["0", "−1", "−2"], "HISS": ["0", "−1", "−2"], "TASK": ["0", "−1", "−2"], "r²SCAN": ["0", "−1", "−2"]}, "passivated": {"HSE06": ["0"], "HISS": ["0"], "r²SCAN": ["0"]}}, "charge_transition_levels_eV": {"bare": {"0/−1": {"HSE06": 0.31, "HISS": 0.48, "TASK": 0.18, "r²SCAN": 0.1}, "−1/−2": {"HSE06": 0.42, "HISS": 0.67, "TASK": 0.22, "r²SCAN": 0.2}}, "passivated": "No deep level was found."}, "agreement_of_the_functionals": {"spread_of_the_binding_energy_at_mid-gap": "0.85 eV, or 8% of HSE06's binding energy", "all_give_the_reaction_with_the_elements_one_sign": true, "all_give_one_effect_on_the_gap": true}, "bare_at_mid-gap_in_HSE06": [{"charge": "−1", "net_spin_moment_mu_B": 1, "atoms": [{"atom": "Si109", "bonds_angstrom": {"Ge111": 2.417, "Ge120": 2.417, "Si92": 2.524}, "bond_angles_degrees": [97.7, 98.6, 100.8], "iao_charge": 0.07, "iao_charge_in_the_clean_stack": 0.07}, {"atom": "Si104", "bonds_angstrom": {"Si114": 2.371, "Ge119": 2.415, "Si94": 2.498}, "bond_angles_degrees": [97.3, 99.9, 104.7], "iao_charge": 0.04, "iao_charge_in_the_clean_stack": 0.04}, {"atom": "Ge84", "bonds_angstrom": {"Si80": 2.409, "Ge74": 2.459, "Ge95": 2.534}, "bond_angles_degrees": [97.8, 100.1, 101.6], "iao_charge": -0.14, "iao_charge_in_the_clean_stack": -0.02}, {"atom": "Ge89", "bonds_angstrom": {"Si71": 2.406, "Si91": 2.463, "Ge79": 2.463}, "bond_angles_degrees": [99.9, 101.7, 101.9], "iao_charge": -0.17, "iao_charge_in_the_clean_stack": -0.04}], "distances_across_the_defect_angstrom": {"Si109–Si104": 2.77, "Ge84–Ge89": 3.11, "Si109–Ge84": 3.33, "Si109–Ge89": 3.34, "Si104–Ge84": 3.4, "Si104–Ge89": 3.49}, "largest_move_of_a_host_atom_angstrom": {"within 5 Å": 0.6, "beyond": 0.19}, "hirshfeld_spins": {"Ge89": 0.18, "Ge84": 0.17, "Ge95": 0.08, "Si91": 0.07}, "hyperfine_couplings_MHz": [{"atom": "Ge84", "isotope": "Ge-73", "isotropic": -197.7, "principal_values": [-212.1, -191.7, -189.2]}, {"atom": "Ge89", "isotope": "Ge-73", "isotropic": -173.0, "principal_values": [-188.6, -166.1, -164.3]}, {"atom": "Si91", "isotope": "Si-29", "isotropic": -66.3, "principal_values": [-83.8, -58.4, -56.6]}, {"atom": "Ge95", "isotope": "Ge-73", "isotropic": -41.8, "principal_values": [-49.7, -38.3, -37.4]}], "localised_orbitals": [{"eV": 0.17, "spin": "up", "filling": 1.0, "share_on_the_near_atoms": 0.57, "largest_shares": {"Ge84": 0.14, "Ge89": 0.14, "Ge95": 0.07, "Si91": 0.06}}, {"eV": 0.73, "spin": "down", "filling": 0.0, "share_on_the_near_atoms": 0.6, "largest_shares": {"Ge84": 0.14, "Ge89": 0.14, "Ge95": 0.07, "Si91": 0.06}}, {"eV": 0.9, "spin": "up", "filling": 0.0, "share_on_the_near_atoms": 0.44, "largest_shares": {"Si109": 0.12, "Si104": 0.11, "Si92": 0.05, "Si94": 0.04}}, {"eV": 0.91, "spin": "down", "filling": 0.0, "share_on_the_near_atoms": 0.45, "largest_shares": {"Si109": 0.12, "Si104": 0.11, "Si92": 0.05, "Si94": 0.04}}], "included_correction_for_periodic_images_eV": 0.03}], "passivated_in_HSE06": [{"charge": "0", "net_spin_moment_mu_B": 0, "atoms": [{"atom": "H241", "bonds_angstrom": {"Si109": 1.467}, "iao_charge": -0.09}, {"atom": "H242", "bonds_angstrom": {"Si104": 1.47}, "iao_charge": -0.09}, {"atom": "H243", "bonds_angstrom": {"Ge84": 1.515}, "iao_charge": -0.06}, {"atom": "H244", "bonds_angstrom": {"Ge89": 1.517}, "iao_charge": -0.06}, {"atom": "Si109", "bonds_angstrom": {"H241": 1.467, "Si92": 2.336, "Ge111": 2.363, "Ge120": 2.367}, "bond_angles_degrees": [105.3, 105.6, 107.3, 108.6, 114.0, 115.2], "iao_charge": 0.15, "iao_charge_in_the_clean_stack": 0.07}, {"atom": "Si104", "bonds_angstrom": {"H242": 1.47, "Si114": 2.331, "Si94": 2.333, "Ge119": 2.372}, "bond_angles_degrees": [104.6, 106.1, 106.4, 111.4, 112.3, 115.1], "iao_charge": 0.13, "iao_charge_in_the_clean_stack": 0.04}, {"atom": "Ge84", "bonds_angstrom": {"H243": 1.515, "Si80": 2.359, "Ge74": 2.406, "Ge95": 2.415}, "bond_angles_degrees": [104.5, 105.5, 108.1, 111.2, 112.1, 114.6], "iao_charge": 0.04, "iao_charge_in_the_clean_stack": -0.02}, {"atom": "Ge89", "bonds_angstrom": {"H244": 1.517, "Si71": 2.368, "Si91": 2.368, "Ge79": 2.409}, "bond_angles_degrees": [105.2, 105.5, 107.4, 111.6, 111.8, 114.6], "iao_charge": 0.02, "iao_charge_in_the_clean_stack": -0.04}], "distances_across_the_defect_angstrom": {"Ge84–Ge89": 4.14, "Si109–Si104": 4.17, "Si109–Ge89": 4.19, "Si109–Ge84": 4.19, "Si104–Ge84": 4.22, "Si104–Ge89": 4.25}, "new_bonds_angstrom": {"Ge84–H243": 1.52, "Ge89–H244": 1.52, "Si104–H242": 1.47, "Si109–H241": 1.47}, "largest_move_of_a_host_atom_angstrom": {"within 5 Å": 0.17, "beyond": 0.05}, "included_correction_for_periodic_images_eV": 0.0, "near_atoms_angstrom": {"H243": [-0.3, 0.78, -0.65], "H244": [0.29, -0.75, -0.72], "H241": [0.81, 0.25, 0.67], "H242": [-0.81, -0.27, 0.69], "Si109": [1.98, 0.65, 1.47], "Si104": [-1.98, -0.64, 1.49], "Ge84": [-0.63, 1.95, -1.55], "Ge89": [0.69, -1.97, -1.53], "Si94": [-3.66, -1.24, -0.01], "Si92": [3.69, 1.19, -0.03], "Si91": [1.2, -3.7, 0.0], "Ge95": [-1.27, 3.71, -0.02], "Si114": [-2.47, 1.22, 2.82], "Ge120": [1.24, 2.43, 2.84], "Ge119": [-1.25, -2.47, 2.81], "Ge111": [2.46, -1.21, 2.84], "Si80": [1.27, 2.43, -2.86], "Ge79": [-1.23, -2.5, -2.88], "Ge74": [-2.47, 1.22, -2.91], "Si71": [2.52, -1.27, -2.86], "Si90": [3.04, 2.97, -1.43], "Si107": [-3.04, 3.01, 1.41], "Ge101": [3.04, -3.05, 1.36], "Si81": [4.27, -0.62, -1.44], "Si124": [-0.63, 1.79, 4.18]}}], "hydrogen's_vibrations_in_r²SCAN": {"charge": "0", "stretches_with_only_that_bond's_atoms_moving_per_cm": [{"bond": "Si104–H242", "length_angstrom": 1.468, "with_H": {"harmonic": 2302, "anharmonic_fundamental": 2227}, "with_D": {"harmonic": 1657, "anharmonic_fundamental": 1618}}, {"bond": "Ge89–H244", "length_angstrom": 1.513, "with_H": {"harmonic": 2189, "anharmonic_fundamental": 2113}, "with_D": {"harmonic": 1559, "anharmonic_fundamental": 1520}}], "harmonic_modes_of_its_H_with_all_other_atoms_held_per_cm": [437, 456, 464, 552, 565, 584, 589, 630, 2167, 2190, 2262, 2297], "their_zero_point_energy_eV": {"H": 0.818, "D": 0.579}}, "higher_forms_with_the_passivant": {"charge 0": {"r²SCAN": [{"eV_higher": 1.0, "net_spin_moment_mu_B": 0, "new_bonds_angstrom": {"Ge84–Ge89": 2.56, "Ge84–H244": 1.52, "Ge95–H243": 1.53, "Si104–H242": 1.47, "Si109–H241": 1.47}, "broken_bonds_angstrom": {"Ge84–Ge95": 3.62}}, {"eV_higher": 1.29, "net_spin_moment_mu_B": 0, "new_bonds_angstrom": {"Ge84–H243": 1.67, "Ge89–H244": 1.56, "Ge95–H243": 1.64, "Si104–H242": 1.47, "Si109–H241": 1.47}, "broken_bonds_angstrom": {"Ge84–Ge95": 3.21}}]}}, "run_times": ["r²SCAN relaxation in our DFT code, 55 runs (239 to 241 atoms): 43 to 1,467 s each on 16 vCPUs (AMD EPYC, AMD EPYC 9755, Intel Xeon).", "search of the defect's forms with the learned potential PET-MAD, 6 runs (239 to 243 atoms): 161 to 585 s each on 16 vCPUs (AMD EPYC, Intel Xeon).", "r²SCAN single point with a search for lower states in our DFT code, 7 runs (239 to 241 atoms): 144 to 681 s each on 16 vCPUs (AMD EPYC, Intel Xeon).", "r²SCAN rough single points on the proposed forms in our DFT code, 13 runs (239 to 243 atoms): 74 to 206 s each on 16 vCPUs (AMD EPYC, AMD EPYC 9755, AMD EPYC 9R45, Intel Xeon, Intel Xeon 6975P-C).", "relaxations with a learned potential, and not DFT, 14 runs (239 to 243 atoms): 2 to 12 s each on one shared H100.", "r²SCAN relaxation in our DFT code, 14 runs (239 to 243 atoms): 11 to 21 s each on one H100.", "HSE06 relaxation in our DFT code, 6 runs (240 to 241 atoms): 14 to 27 s each on one H200.", "HSE06 single point with a search for lower states in our DFT code, 4 runs (240 to 241 atoms): 37 to 50 s each on one H200.", "HSE06 relaxation in our DFT code, 3 runs (239 atoms): 152 to 1,072 s each on 32 vCPUs (AMD EPYC, Intel Xeon).", "HSE06 relaxation in our DFT code, 3 runs (239 to 243 atoms): 20 to 57 s each on one H100.", "HSE06 single point with a search for lower states in our DFT code, 4 runs (239 to 243 atoms): 41 to 53 s each on one H100.", "HISS single point with a search for lower states in our DFT code, 5 runs (239 to 243 atoms): 55 to 81 s each on one H100.", "TASK single point with a search for lower states in our DFT code, 3 runs (239 atoms): 13 to 16 s each on one H100.", "TASK single point with a search for lower states in our DFT code (240 atoms): 131 s on 16 vCPUs (AMD EPYC).", "r²SCAN single point with a search for lower states in our DFT code (243 atoms): 14 s on one H100.", "r²SCAN displacements of hydrogen in our DFT code (243 atoms): 2,385 s on 16 vCPUs (Intel Xeon 6975P-C)."]}